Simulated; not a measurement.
{"formula": "BeVF4", "space_group": "Cmcm", "property": "magnetic ground state among collinear orders", "method": {"name": "r²SCAN+U (U = 1 eV on V)", "program": "dft", "known_error": "On oxides and halides with a U in our tests, it told rightly whether a magnet has a net moment or is an antiferromagnet in 158 of 184, missed measured ordered moments by 0.3 μB on average, and gave an order to 10 of 11 that really have none. Its competing phases and elements may have used any of our builds. Put on one zero, their energies agreed within 0.13 meV per atom in nine of ten, but about one magnetic run in fifty ended in another state."}, "notes": ["The moments are spins alone, and a site's is that within a sphere whose radius is about 0.4 of its atom's shortest bond.", "In our tests on five chlorides and bromides, the gap in r²SCAN with a U was up to 1.5 eV too narrow. We have tested no fluoride, whose gap may be several eV too narrow."], "caution": "Some of these results are doubtful; see the notes after them.", "structure": {"cell": {"a": 5.348, "b": 7.901, "c": 6.491}, "sites": [["Be", "4c", 0, 0.3586, 0.25], ["V", "4a", 0, 0, 0], ["F", "8f", 0, 0.2554, 0.0534], ["F", "8g", 0.2443, 0.4737, 0.25]], "relaxed_in": "r²SCAN+U (U = 1 eV on V)", "starting_structure": "a calculated one from the Alexandria database"}, "values": {"magnetic_order": "antiferromagnetic", "kind_of_order_is_decided_in_this_method": true, "net_moment_μB_per_formula_unit": 0.0, "site_moments_μB": {"V": [2.26, -2.26]}, "list_of_orders": [{"order": "the ground state's order (spins opposed in all of the V–V pairs at 3.29 Å and all at 4.75 Å)", "energy_meV_per_magnetic_atom": -7.5}, {"order": "spins opposed in all of the V–V pairs at 3.29 Å and half at 4.75 Å", "energy_meV_per_magnetic_atom": -7.4}, {"order": "spins opposed in all of the V–V pairs at 3.29 Å and none at 4.75 Å", "energy_meV_per_magnetic_atom": -7.0}, {"order": "spins opposed in half of the V–V pairs at 3.29 Å and all at 4.75 Å", "energy_meV_per_magnetic_atom": -4.1}, {"order": "parallel spins", "energy_meV_per_magnetic_atom": 0}]}, "ground_state": {"method": "r²SCAN+U", "program": "dft", "energy_above_hull_meV_per_atom": 33}, "notes_on_the_results": {"notes": ["By their coarse meshes of k-points, the list's energies can be several meV off.", "Spins are opposed in all of the V–V pairs at 3.25 Å. The spins form alternating (011) layers, 2.5 Å apart.", "This is the lowest state found from ten collinear starts. The list's distances and energies, per V, are from rougher runs with fewer k-points, on the structure relaxed from parallel spins. With the two compared states relaxed and with the full k-points, this state lies 9.6 meV per V below parallel spins. The list leaves out further states, from −3.9 up."]}}